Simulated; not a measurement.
{"formula": "CuSCN", "space_group": "R3m", "property": "lattice thermal conductivity", "of": {"temperature_K": 600}, "method": {"name": "the phonons' Boltzmann equation with three-phonon, four-phonon and isotope scattering, and wave-like tunnelling between branches, on forces from r²SCAN", "program": "The DFT code, phono3py 4.13 and FourPhonon 1.3, with our own scripts for the force constants", "known_error": "In our tests near 300 K, some in PBEsol, crystals that were too anharmonic for this method or had imaginary modes came out at 0.3 to 4 times the measured value."}, "notes": ["The crystal is taken as perfectly ordered, and any mixing of its elements on one kind of site, as in a solid solution, would usually lower the conductivity, and greatly if their masses differ widely.", "Wavevectors q are in the reciprocal axes of the conventional cell.", "The remaining notes are on the crystal's structure and ground state.", "r²SCAN puts Cu's and Ag's filled d levels too high, so such a compound's gap is typically 0.6 to 1.1 eV too narrow, and can close."], "caution": "Some of these results are doubtful; see the notes after them.", "structure": {"cell": {"a": 3.788, "c": 16.377}, "sites": [["Cu", "3a", 0, 0, 0], ["C", "3a", 0, 0, 0.1862], ["N", "3a", 0, 0, 0.115], ["S", "3a", 0, 0, 0.2876]], "relaxed_in": "r²SCAN", "starting_structure": "a calculated one from the Materials Project"}, "values": {"conductivity_W_per_m_K": null}, "ground_state": {"method": "r²SCAN", "program": "dft", "energy_above_hull_meV_per_atom": 286, "magnetic_order": "none"}, "notes_on_the_results": {"notes": ["The conductivity isn't settled, since at 600 K the calculated widths of its phonons are on average 31.1% of their frequencies, counting none as over 100%, and we trust this perturbation theory only up to 8%. Without four-phonon scattering, whose calculated rates are unsure once they are so high, the mean width would be 9.0%. The fitted force constants give no imaginary phonon.", "The solution itself came to 1.33 W/(m K), as a mean over directions. That and the figures below may be far off, and count as no values. In our tests, crystals that were too anharmonic mostly came out at 0.4 to 0.9 times their measured conductivities, but CuI at 4 times. The force constants were fitted to the forces in 150 randomly displaced supercells, with Born charges found by perturbation theory with r²SCAN.", "By direction, the solution came to 0.69 W/(m K) in the plane of a and b, and 2.61 along c.", "The heat capacity is 2.16 MJ/(m³ K). In displacements as large as classical thermal motion's, the cubic forces are 27% of the harmonic ones. The strongest bonds set that figure, which says little of a loosely held atom. Over all the modes, most of which carry little heat, the phonons' widths are on average 31.1% of their frequencies, and would be 9.0% without four-phonon scattering. Four-phonon collisions make 57% of the scattering of those that carry the heat.", "Half of the heat is carried by phonons below 45 cm⁻¹, and nine tenths below 102, in a spectrum that reaches 2202 and whose widest gap runs from 783 to 2169. Half is carried by free paths of over 6.5 nm, in modes that hold 0.95% of the heat capacity. Half is carried by phonons that are faster than 2.8 km/s, and half by those that live longer than 2.0 ps. These medians follow whichever modes still carry the heat, so more scattering can raise them. Those figures are of the mean over directions. In the worst one, half of the heat is carried by modes that hold 0.49% of the heat capacity, and the carriers' velocities have a median component that way of 1.6 km/s, and their lifetimes a median of 2.5 ps. In the best, those are 0.44%, 3.6 km/s and 1.7 ps.", "By frequency, in steps of 20 cm⁻¹ from zero, the shares of the heat are 8, 37, 20, 18, 6, 3 and 3%, with 5% above 140. By branch, counted from the lowest at each wavevector, the first 6 carry 20, 43, 31, 2, 1 and 1%, and the other 6 together 2%.", "These are the 8 modes with the largest shares of the heat on this mesh of 4,335 wavevectors, each with its number of equivalent wavevectors, its frequency, speed and lifetime, and their joint share: branch 3 at q = (1/17, 0, 0), ×6, 26 cm⁻¹, 4.2 km/s, 13 ps, 4.6%; branch 3 at q = (0, 1/17, 1/5), ×6, 38 cm⁻¹, 7.5 km/s, 3.8 ps, 3.4%; branch 2 at q = (1/17, 1/17, 1/5), ×12, 33 cm⁻¹, 4.3 km/s, 6.7 ps, 3.1%; branch 3 at q = (1/17, 0, 1/5), ×6, 39 cm⁻¹, 7.3 km/s, 3.3 ps, 2.8%; branch 3 at q = (0, 0, 1/5), ×2, 36 cm⁻¹, 8.6 km/s, 7.2 ps, 2.3%; branch 2 at q = (2/17, 1/17, 1/5), ×12, 37 cm⁻¹, 4.1 km/s, 5.2 ps, 1.9%; branch 1 at q = (1/17, 0, 0), ×6, 10 cm⁻¹, 1.7 km/s, 32 ps, 1.8%; branch 2 at q = (1/17, 2/17, 1/5), ×12, 39 cm⁻¹, 4.0 km/s, 4.9 ps, 1.8%. The modes nearest Γ also stand for the longer waves that the mesh misses, so their shares, and those of the lowest frequencies, depend on the mesh. The four-phonon rates are sampled at random, so the lifetime and share of a mode that is scattered mostly that way can be far off.", "It would be the same with one isotope of each element, and the same by relaxation times. Tunnelling between modes gives 36% of it, or 0.48 W/(m K), which is left out of the shares of the heat above. Our own correction for the longest sound waves, which phono3py's mesh samples poorly, gives 6% of the conductivity. In grains of 100 nm, whose walls scatter every phonon, it is 1.22 W/(m K), or 92% as much. Of the heat in those grains, tunnelling aside, half is carried below 51 cm⁻¹ and nine tenths below 113, and the lowest three branches carry 93%. With the bulk crystal's tunnelling, the conductivity within such a grain is 0.60 W/(m K) along a, 0.60 along b and 2.45 along c. Tunnelling isn't calculated again for the mean values with one isotope of each element and in grains, but is held at 0.48 W/(m K). No value is given without four-phonon scattering, since it came out over three times as high or unphysical, as can happen where a mode has almost no three-phonon decay on the mesh.", "By the fitted force constants, the lowest optical mode at Γ is 120 cm⁻¹, moving the atoms mostly perpendicular to c, with 50% of its kinetic energy on N, 30% on Cu and 20% on C; and the lowest mode of the waves that double the cell, at q = (0, 0, 3/2), is 30 cm⁻¹, moving the atoms mostly perpendicular to c, with 68% of its kinetic energy on Cu and 29% on S. Under 40 cm⁻¹ the fit can be off by tens of cm⁻¹, and can hide a weak instability.", "At 600 K its phonons are strongly damped. Heat then also shifts their frequencies, which is left out, and can change the value by a third or more. The widths and the four-phonon share may be too high, and the conductivity too low, since the crystal has stiff bonds, with phonons up to 2202 cm⁻¹, and where such bonds swing, as in a molecular ion, this method can overstate four-phonon scattering.", "A separate calculation of its harmonic spectrum, by frozen waves, found no imaginary mode at its own wavevectors."]}, "run_times": {"this_property": ["Drawing of randomly displaced supercells: 1 s on 4 vCPUs (Intel Xeon).", "r²SCAN single point, 150 runs: from 3 s (20 atoms, 2×2×2 k-mesh) to 42 s (32 atoms, 2×2×2 k-mesh) on 4 vCPUs, summing to 24 min.", "r²SCAN single point, 2 runs (32 atoms): 4 s (2×2×2 k-mesh) and 8 s (18 k-points) on 16 vCPUs.", "r²SCAN single point, 2 runs: 3 s (28 atoms, 12 k-points) and 3 s (24 atoms, 16 k-points) on one H100 GPU.", "r²SCAN DFPT permittivity and Born charges with their ground state (4 atoms, 196 k-points, further k-points of its own for the field's response): 30 s on 4 vCPUs (Intel Xeon Platinum 8375C).", "phono3py and FourPhonon, phonon Boltzmann transport with three-phonon scattering and randomly sampled four-phonon processes, after a fit of force constants to given forces (4 atoms, 4,335 three-phonon q-points): 3.3 min on 16 vCPUs (AMD EPYC).", "Together these used 2.6 vCPU-hours and 5 s of an H100."]}}